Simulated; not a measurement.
{"formula": "Zr4MnN2", "space_group": "Cmcm", "property": "magnetic ordering temperature, exchange couplings and magnons", "method": {"name": "r²SCAN linear response, with a classical Monte Carlo", "program": "The DFT code and UppASD 6.0.2"}, "notes": ["The spins are turned slightly, with all the electrons free to relax, and the energy is mapped on E = −Σ J e·e over pairs of unit vectors, so a positive J favours parallel spins.", "The Curie–Weiss temperature is much rougher than an ordering temperature, and can have the wrong sign where couplings compete.", "A coupling's neighbours are the number of such pairs that an atom of its first site has, on average.", "An element's sites are numbered as they come in the structure.", "The remaining notes are on the crystal's structure and ground state.", "r²SCAN can give a metal moments that are too large, or that the real one lacks, and can choose the wrong order."], "caution": "Some of these results are doubtful; see the notes after them.", "values": {"neel_temperature_K": 487, "mean_field_temperature_K": 619, "curie_weiss_temperature_K": -178, "model_keeps_the_order": true, "magnon_bandwidth_meV": 184, "fastest_magnon_speed_km_per_s": 79, "slowest_magnon_speed_km_per_s": 41, "mean_spins_with_what_they_induce_μB": {"Mn": 2.31}, "chief_couplings": [{"pair": "Mn–Mn", "distance_Å": 3.32, "neighbours": 2, "spins": "parallel", "J_meV": 16.1}, {"pair": "Mn–Mn", "distance_Å": 5.83, "neighbours": 4, "spins": "parallel", "J_meV": 2.5}, {"pair": "Mn–Mn", "distance_Å": 6.33, "neighbours": 2, "spins": "opposed", "J_meV": -26.4}, {"pair": "Mn–Mn", "distance_Å": 7.14, "neighbours": 4, "spins": "opposed", "J_meV": -11.4}, {"pair": "Mn–Mn", "distance_Å": 8.31, "neighbours": 4, "spins": "opposed", "J_meV": -4.1}, {"pair": "Mn–Mn", "distance_Å": 9.96, "neighbours": 2, "spins": "parallel", "J_meV": 5.8}]}, "structure": {"cell": {"a": 3.319, "b": 11.178, "c": 11.697}, "sites": [["Zr", "4a", 0, 0, 0], ["Zr", "4c", 0, 0.4253, 0.25], ["Zr", "8f", 0, 0.2652, 0.6091], ["Mn", "4c", 0, 0.1078, 0.25], ["N", "8f", 0, 0.3659, 0.0586]], "relaxed_in": "r²SCAN", "starting_structure": "a calculated one from the Alexandria database"}, "ground_state": {"method": "r²SCAN", "program": "dft", "energy_above_hull_meV_per_atom": 61, "magnetic_order": "antiferromagnetic"}, "notes_on_the_results": {"notes": ["In this calculation it is a metal. The moments on Zr2 (0.33 μB) and Zr3 (0.21 μB) count as induced, and not as spins. Induced moments are by Hirshfeld's partitioning.", "All of one atom's couplings add up to: Mn +160 meV. In such a sum each counts as positive where it favours this order. The model fades them out between 12 and 24 Å, and each sum is of the faded ones, though the chief couplings are given whole. In the model, parallel spins lie 103 meV per spin above this order, with the structure held.", "In the model this order is stable against every small turn, so no spiral, canting or other order lies lower.", "The magnons are from linear spin-wave theory without anisotropy. The higher magnons would be broadened by the electrons' spin flips.", "The response is on a k-mesh of 540 points, with a smearing of 0.1 eV.", "A metal's distant couplings converge slowly. In our test on 142 metals of up to 16 atoms, by the force theorem, a k-mesh 1.5 times as fine, with the couplings faded out by 36 Å, changed the mean-field temperature by a median 1%. It changed those stiffnesses and magnon speeds that we would give as values by a median 3%, and one in ten by over 14%, and it reversed the order's stability against small turns in 9 of the metals."]}, "run_times": {"this_property": ["r²SCAN single point (14 atoms, 80 k-points, spin-polarised, light settings): 19 s on 4 vCPUs (AMD EPYC).", "r²SCAN single point with exchange couplings (14 atoms, 540 k-points, spin-polarised): 12 min on 60 vCPUs (Intel Xeon).", "UppASD, classical Heisenberg Monte Carlo temperature scan with the model's ground state and spin waves (2 spins and 528 couplings per cell, supercells of some thousands of spins): 4.9 min on 2 vCPUs (AMD EPYC).", "Together these used 13 vCPU-hours."]}}